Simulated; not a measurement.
{"formula": "C28H20Cl6FeN4", "space_group": "P-1", "property": "refractive index and optical absorption", "method": {"name": "r²SCAN+rVV10 by independent particles, moved to HSE06's gap, without excitons, local fields, phonons or spin–orbit coupling", "program": "dft"}, "notes": ["The onsets rest on HSE06's gap, which is too narrow in such crystals, and leave out excitons, which lower a real edge and so take back much of that error, or reverse it. In our two tests, that gap lay 0.3 and 0.4 eV above the measured edge of absorption.", "Coordinates of k are in the reciprocal axes of the conventional cell."], "caution": "Some of these results are doubtful; see the notes after them.", "values": {"refractive_index_at_long_wavelengths": 1.86, "electronic_permittivity": 3.46, "refractive_index_at_589_nm": 1.93, "refractive_index_at_589_nm_by_polarisation": {"at 44° from b": 1.69, "nearly perpendicular to the bc plane": 1.88, "at 37° from c": 2.18}, "birefringence_at_long_wavelengths": 0.403, "birefringence_at_589_nm": 0.49, "abbe_number": 14, "onset_of_direct_absorption_at_1_per_μm_eV": 3.14, "onset_above_band_gap_eV": 0.02, "onset_of_direct_absorption_at_10_per_μm_eV": 3.2, "direct_absorption_at_589_nm_per_μm": 0, "efficiency_of_an_ideal_solar_cell_0.5_μm_thick_by_direct_absorption_percent": 2.7}, "structure": {"cell": {"a": 6.2, "b": 8.179, "c": 13.133, "alpha": 83.07, "beta": 85.06, "gamma": 89.95}, "sites": [["N", "2i", 0.0706, 0.6213, 0.8436], ["N", "2i", 0.1464, 0.4919, 0.6997], ["H", "2i", 0.0258, 0.9315, 0.2125], ["H", "2i", 0.1776, 0.7009, 0.4423], ["H", "2i", 0.2052, 0.3738, 0.5718], ["H", "2i", 0.2492, 0.2464, 0.8775], ["H", "2i", 0.3242, 0.7461, 0.719], ["H", "2i", 0.3446, 0.8257, 0.9184], ["H", "2i", 0.3988, 0.3341, 0.0136], ["H", "2i", 0.3951, 0.9761, 0.0881], ["H", "2i", 0.4641, 0.611, 0.3129], ["H", "2i", 0.4535, 0.5273, 0.8489], ["Fe", "1a", 0, 0, 0], ["C", "2i", 0.0055, 0.4616, 0.229], ["C", "2i", 0.0199, 0.7525, 0.9956], ["C", "2i", 0.0596, 0.8826, 0.1401], ["C", "2i", 0.0683, 0.3353, 0.082], ["C", "2i", 0.0799, 0.4094, 0.6279], ["C", "2i", 0.0867, 0.2104, 0.9084], ["C", "2i", 0.1372, 0.6328, 0.3807], ["C", "2i", 0.2294, 0.4986, 0.2309], ["C", "2i", 0.231, 0.8263, 0.9853], ["C", "2i", 0.2557, 0.9054, 0.0743], ["C", "2i", 0.293, 0.3711, 0.0764], ["C", "2i", 0.2931, 0.5852, 0.3098], ["C", "2i", 0.3549, 0.8491, 0.6588], ["C", "2i", 0.3738, 0.4494, 0.1514], ["Cl", "2i", 0.1024, 0.9092, 0.613], ["Cl", "2i", 0.4674, 0.2165, 0.4407], ["Cl", "2i", 0.475, 0.0128, 0.7122]], "relaxed_in": "r²SCAN+rVV10", "starting_structure": "a measured one from the Crystallography Open Database"}, "ground_state": {"method": "r²SCAN+rVV10", "program": "dft", "energy_above_hull_meV_per_atom": 345, "magnetic_order": "none"}, "notes_on_the_results": {"notes": ["The shift to HSE06's gap, of 1.19 eV, is probably set by d or f levels. It would then be false for the other transitions, and this spectrum far from the real one.", "Every transition is moved up by 1.19 eV, which makes the least direct gap 3.14 eV, as in HSE06. The band gap in HSE06 is 3.12 eV, and without phonons nothing is absorbed between the two.", "The transition across r²SCAN+rVV10's least direct gap, at a point near k = (0.12, 0.15, −0.14), is forbidden or nearly so: its Kane energy 2|p|²/m is under 0.01 eV. The first transition at that point whose mean Kane energy is 1 eV or more lies 1.06 eV higher. But absorption is strong just above that gap, so the transition across the least direct gap doesn't describe the edge.", "Some polarisation reaches 1 per μm at 3.14 eV, but from 3.83 to 4.07 eV none does, and only at 4.13 eV do they all. The first polarisation lies at 38° from b and the last at 12° from a, 86° apart. In between, the strongest absorption falls back to 0.00 per μm, at 3.92 eV.", "Up to 10 eV, the mean ε₂, smoothed by 0.1 eV, has 7 peaks, of which the lowest in energy and the most prominent are 1.0 at 3.4 eV, 3.4 at 4.3 eV, 3.3 at 5.1 eV and 3.5 at 6.1 eV.", "Sunlight (AM1.5G) offers 1.3 mA/cm² above the band gap of 3.12 eV, of which a film 500 nm thick on a mirror, with no reflection at its front, absorbs 1.0. With only the radiative loss of a perfect absorber with that gap, a film's efficiency would be 2.7%.", "A weaker band lies below the main absorption, and the onset at 1 per μm may be either's.", "If this gap lies between the filled and the empty d levels of Fe, HSE06 may overstate it, since in pyrite it sets such levels over 1 eV farther apart than GW does (Zhang and Jiang, 2021, Front. Chem. 9, 747972). The onsets would then be too high, and the index too low.", "The remaining notes are on the crystal's structure and ground state.", "In our tests on crystals of molecules, so narrow a gap in r²SCAN+rVV10 was typically 40 to 50% narrower than HSE06's."], "on_the_method": {"known_error": "In our test on pyrite, in which so large a shift was set by d levels, this method put the edge of absorption over 1 eV too high."}}, "run_times": {"this_property": ["HSE06 single point with band energies (59 atoms, 18 k-points, bands at 8 k-points): 47 s on 32 vCPUs (AMD EPYC).", "r²SCAN+rVV10 single point with independent-particle optics (59 atoms, 30 k-points, 262 bands, k·p interpolation between the k-points): 41 s on 16 vCPUs (AMD EPYC).", "r²SCAN+rVV10 single point with independent-particle optics (59 atoms, 30 k-points, 1 k-point for the optics, 84 empty bands): 33 s on 16 vCPUs (AMD EPYC).", "Together these used 45 vCPU-minutes."]}}